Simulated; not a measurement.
{"formula": "BaSrMgSi2O7", "space_group": "P2_1", "property": "point defect", "of": {"defect": "Li on Mg's site"}, "method": {"name": "HSE06 supercell at one k-point, with the atoms held where r²SCAN left them after a search in PBEsol, and corrected for its size", "program": "VASP 6.6.1, with our DFT code for the band gap and the permittivities, and pydefect 0.10.1 for the correction", "known_error": "Only two deep acceptors' levels were checked, which were 0.06 and 0.13 eV deeper than measured; it binds localised holes less deeply than our study in r²SCAN, by up to 2 eV in the widest gaps."}, "notes": ["Charges from +1 to −1 were calculated, in a supercell of 48 atoms whose images lie 9.6 Å apart. There, at one mean-value k-point, away from Γ, VASP relaxed ten defect structures with PBEsol, and then, with r²SCAN, the best at each charge that the defect held. A relaxation stops, often at its first step in the second functional, once it is predicted to gain under 4 meV more in the first or 8 meV in the second, and that gain is counted. One that runs out of steps may have up to 50 meV left. The size correction (after Kumagai and Oba) uses a static permittivity of 7.1 to 8.4 by axis.", "Only the nearest neighbours are listed, so longer bonds may be left out.", "The remaining notes are on the crystal's structure and ground state.", "The gap in r²SCAN is typically 20 to 30% too narrow, by our tests."], "caution": "Some of these results are doubtful; see the notes after them.", "values": {"host_band_gap_eV": 6.3, "stable_charges": [0, -1], "further_charges_may_be_stable": true, "transition_levels": [{"charges": "0/-1", "above_valence_band_eV": 1.13, "below_conduction_band_eV": 5.17}]}, "structure": {"cell": {"a": 5.275, "b": 8.122, "c": 8.126, "beta": 90.91}, "sites": [["Ba", "2a", 0.0131, 0, 0.0881], ["Sr", "2a", 0.0042, 0.6662, 0.4162], ["Mg", "2a", 0.4979, 0.8335, 0.747], ["Si", "2a", 0.4446, 0.4708, 0.6016], ["Si", "2a", 0.4562, 0.1952, 0.8767], ["O", "2a", 0.2397, 0.6911, 0.1273], ["O", "2a", 0.2513, 0.9727, 0.4045], ["O", "2a", 0.2953, 0.4111, 0.4347], ["O", "2a", 0.3109, 0.0274, 0.8189], ["O", "2a", 0.3122, 0.642, 0.6613], ["O", "2a", 0.3357, 0.2551, 0.0503], ["O", "2a", 0.3492, 0.3333, 0.7404]], "relaxed_in": "r²SCAN", "starting_structure": "a calculated one from the Materials Project"}, "ground_state": {"method": "r²SCAN", "program": "our DFT code", "energy_above_hull_meV_per_atom": 1, "magnetic_order": "none"}, "notes_on_the_results": {"notes": ["VASP then ran HSE06 on two of the defect's structures and on the perfect cell, with the atoms held. Those are the states that were stable in r²SCAN or might become so, and the hybrid hasn't tested any other charge. The valence-band top is the perfect cell's highest level, moved by r²SCAN's step from its k-point to the true top, and the gap of 6.3 eV is HSE06's by our DFT code.", "As the Fermi level rises through the gap, the defect's charge goes from 0 to −1. (0/−1) lies 1.13 eV above the valence-band top and 5.17 eV below the conduction-band bottom. No positive state was found to be stable in the gap (but no starting structure put a second hole into the first one's distortion).", "Counting from the valence-band top, the study from r²SCAN's energies, in the same gap, has (0/−1) at 1.90 eV. That study's energy at a charge of 0 isn't plain r²SCAN's, whose self-interaction tends to spread a carrier. The trapped hole's energy is taken from its orbital, as calculated in the same structure without that carrier.", "At a charge of −1, it has 4 O at 1.99 Å, where Mg had 4 O at 1.96 Å. At a charge of 0, with one unpaired electron and 90% of the atoms' spin on two O, it has 4 O at 1.91 to 1.96 Å, where Mg had 4 O at 1.96 Å.", "With self-interaction taken out, the study in r²SCAN traps a hole 1.90 eV from the valence-band top, at a charge of 0. Methods can differ by half an eV or more on such a carrier, even on one structure.", "HSE06 often makes so wide a gap too narrow, by a few tenths of an eV or, in the widest, by over 2 eV, so levels may lie further from one edge or both than is given, and one just inside the true gap may be missed."]}, "run_times": {"this_property": ["Our DFT code, r²SCAN single point (24 atoms, 24 k-points): 21 s on 4 vCPUs (Intel Xeon).", "Our DFT code, HSE06 single point (24 atoms, 16 k-points): 82 s on 16 vCPUs (Intel Xeon).", "Our DFT code, r²SCAN single point with band energies (24 atoms, 54 k-points, bands at 4 k-points): 32 s on 4 vCPUs (Intel Xeon).", "Our DFT code, r²SCAN DFPT Γ-point phonons, permittivity and Born charges with their ground state (24 atoms, 24 k-points, further k-points of its own for the field's response): 59 s on 16 vCPUs (AMD EPYC).", "pydefect, finite-size charge corrections, 16 runs: 2 s each on 4 vCPUs, summing to 32 s.", "Its runs, timed or not, include those on the perfect crystal, and the semilocal search for the defect's structures."]}}